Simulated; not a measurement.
{"formula": "Na3SnCl6", "space_group": "R3", "property": "magnetic ground state among collinear orders", "method": {"name": "r²SCAN+rVV10", "program": "dft", "known_error": "On insulators without a U in our tests, it told rightly whether a magnet has a net moment or is an antiferromagnet in 124 of 135, missed measured ordered moments by 0.4 μB on average, and gave an order to 9 of 22 that really have none. Its competing phases and elements may have used any of our builds. Put on one zero, their energies agreed within 0.13 meV per atom in nine of ten, but about one magnetic run in fifty ended in another state."}, "notes": ["The moments are spins alone, and a site's is that within a sphere whose radius is about 0.4 of its atom's shortest bond.", "A label such as Cl1 counts that element's sites, in the structure's order.", "The values with spin–orbit coupling rest on a further run, with no atom moved and the spins started along c. All the others leave it out."], "caution": "Some of these results are doubtful; see the notes after them.", "structure": {"cell": {"a": 6.886, "c": 18.411}, "sites": [["Na", "3a", 0, 0, 0], ["Na", "3a", 0, 0, 0.1988], ["Na", "3a", 0, 0, 0.4922], ["Sn", "3a", 0, 0, 0.6901], ["Cl", "9b", 0.0325, 0.34, 0.7648], ["Cl", "9b", 0.0373, 0.6695, 0.2676]], "relaxed_in": "r²SCAN+rVV10", "starting_structure": "a calculated one from the Alexandria database"}, "values": {"magnetic_order": "antiferromagnetic", "kind_of_order_is_decided_in_this_method": true, "net_moment_μB_per_formula_unit": 0.0, "site_moments_μB": {"Sn": [0.26, -0.26], "Cl1": [0.09, -0.09], "Cl2": [0.08, -0.08]}, "with_spin_orbit": {"sizes_of_spin_moments_μB": {"Sn": 0.26}}, "without_it_on_the_same_k_points": {"sizes_of_spin_moments_μB": {"Sn": 0.26}}, "list_of_orders": [{"order": "the ground state's order (spins opposed in none of the Sn–Sn pairs at 6.89 Å and all at 7.31 Å)", "energy_meV_per_magnetic_atom": -4.4}, {"order": "spins opposed in 2/3 of the Sn–Sn pairs at 6.89 Å and 2/3 at 7.31 Å", "energy_meV_per_magnetic_atom": -2.9}, {"order": "spins opposed in 2/3 of the Sn–Sn pairs at 6.89 Å and 1/3 at 7.31 Å", "energy_meV_per_magnetic_atom": -1.6}, {"order": "parallel spins", "energy_meV_per_magnetic_atom": 0}]}, "ground_state": {"method": "r²SCAN+rVV10", "program": "dft", "energy_above_hull_meV_per_atom": 74}, "notes_on_the_results": {"notes": ["By their coarse meshes of k-points, the list's energies can be several meV off.", "Spins are parallel out to 6.89 Å, and opposed in all of the Sn–Sn pairs at 7.31 Å and in all at 10.04 Å. The spins form alternating (001) layers, 6.1 Å apart. With its spins parallel, the net moment is 1.00 μB per formula unit, which counts the spin outside the spheres too.", "This is the lowest state found from five collinear starts. The list's distances and energies, per Sn, are from rougher runs with fewer k-points, on the structure relaxed from parallel spins. With the full k-points, and relaxed only where that promised a gain, this state lies 4.4 meV per Sn below parallel spins. Relaxing this order promised next to no gain, so its structure is the one to which the parallel start relaxed. The list leaves out the state without moments, which lies at +88.", "In r²SCAN+rVV10, a gap as narrow as this crystal's is often half the real one, or less.", "By the formula's charges, its Sn has a partly filled s shell, so in the real crystal those ions may split into two valences, and have no moments. In our tests the lowest forms of BaBiO₃, SrBiO₃ and BiO₂ had two Bi sites and no moments."]}}